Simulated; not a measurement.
{"material": "amorphous SiO₂/largely crystalline HfO₂ with an oxide layer of 50% Dy and 50% Pr", "family": "dipole layers between amorphous silica and largely crystalline hafnia", "design": {"dopant": "Pr", "codopant": "Dy", "share": 50}, "added_cations_1e14_per_cm2": {"Dy": 3.63, "Pr": 3.63}, "method": "Learned potentials made this structure. NEP89 quenched the two films, and PET-MAD relaxed them, and then, with every mass set to 25 u, melted the middle of the stack at 5000 K, held it at 3200 K for 4.5 ps, cooled it to 1400 K in 9 ps and then to 100 K, and relaxed it. r²SCAN in our DFT code at 500 eV (PAW, Γ point, dipole correction) then relaxed it for up to 12 steps, towards 0.12 eV/Å. Atoms tagged 0 stayed where the potentials put them, and those tagged 2 moved as one body. The undoped stacks' and crystalline oxides' values were calculated beforehand in our DFT code, with the same PAW files. A threshold shift is the vacuum step of a blank, which is the same stack with a layer of HfO₂, less this stack's. The learned potential is poor for open 4f shells, so it melted Y in place of Dy, and only the DFT relaxation tells the two apart. There Dy is trivalent, with its 4f electrons held in the core, so their levels are left out of the gap. The learned potential is poor for open 4f shells, so it melted La in place of Pr, and only the DFT relaxation tells the two apart. There Pr is trivalent, with its 4f electrons held in the core, so their levels are left out of the gap.", "check_against_measurements": "This method missed its check: for six elements, differences between mean shifts were 0.32 V off, where 0.25 was allowed and predicting no change gives 0.44. That supports a large change's direction, and not its size. The other quantities are unchecked. Measured with Dy alone, in other stacks: about −0.25 V from a 1 nm cap, of which an unknown share reached the interface (Van Elshocht et al., Journal of Vacuum Science and Technology B 27, 209, 2009). No measured shift was compared for Pr.", "limits": "There is no silicon channel, gate metal or fixed charge, and the layer was put at the interface by hand. The potentials have no explicit long-range electrostatics. PET-MAD's energies favour large dipoles more than r²SCAN's do, so it probably exaggerates differences between layers. The slab's free faces can set its gap. The melt's height is fixed by an assumed volume for each oxide, which the added thickness mostly repeats.", "note": "This is one small glass. Its step scatters from glass to glass by 0.6 to 1.2 V, depending on the layer, so only the mean of many is a prediction. A state's shares are as our DFT code divides it among the atoms, and another division would give other shares.", "caution": "Some of these results are doubtful; see the notes after them.", "zero_of_the_shifts": "The blank only adds HfO₂ to HfO₂, which should shift nothing, yet its vacuum step lies 0.26 ± 0.05 V from that of the stack with no layer, for an unknown cause. So the zero of these shifts is unsure by about that much, and those from the blank were mostly more negative than the measured ones.", "threshold_shift_of_all_cells_V": {"mean": -0.549, "standard_error": 0.068, "cells": 128, "mean_from_the_stack_with_no_layer": -0.284}, "r2SCAN": {"vacuum_step_hafnia_less_silica_eV": -0.375, "slab_gap_eV": 4.111, "highest_filled_state_shares": {"Si": 0.01, "O": 0.96, "Hf": 0.03, "Pr": 0.01, "Dy": 0.0}, "lowest_empty_state_shares": {"Si": 0.09, "O": 0.62, "Hf": 0.16, "Pr": 0.09, "Dy": 0.04}, "threshold_shift_V": -1.226, "largest_force_left_eV_per_angstrom": 0.118, "dopants": {"Dy": {"effective_coordination_number": 5.24, "oxygen_bond_angstrom": 2.259, "share_of_its_oxygens_on_Si": 0.33, "share_of_its_oxygens_on_Hf": 0.67}, "Pr": {"effective_coordination_number": 5.14, "oxygen_bond_angstrom": 2.395, "share_of_its_oxygens_on_Si": 0.18, "share_of_its_oxygens_on_Hf": 0.76}}, "Si_O_Si_bridges": 43, "oxygens_on_one_Si": 10, "O_O_bonds": 0}, "structure_from_the_learned_potentials": {"cell_angstrom": [10.5, 10.5, 29.0], "elements": "Si Si Si Si O Si O O O O O O O O Si O Si O O O O Si Si O Si O Si Si O Si O Si O O Si O O Si Si O Si O O O Si O Si O O O O O O O O Si O O O Si O O O O O O Si O O O Si O O O O Hf Hf Hf O O Hf O Hf O Hf O O Hf O O Hf Hf O O Hf Hf O O Hf Hf O O O O Hf O O Hf O Hf O O Hf O O O O O O O Hf O O O O Hf Hf O O O O O Hf Hf O O O O O O O O Hf Hf O O O O Pr Dy O O Pr O O Dy O Dy O Dy Pr Pr O O", "tags": "10110101010010101001100110010000001010010001110011011111001011010101111012222222211112211112212111111122111221212121221211121121221112221212222211111111111111111111", "positions_angstrom": [[6.119, 9.254, 15.815], [0.029, 0.477, 6.059], [3.928, 0.817, 11.001], [1.673, 9.422, 10.55], [0.359, 4.674, 5.42], [9.501, 2.968, 11.151], [9.82, 3.483, 7.442], [7.07, 0.79, 11.412], [0.684, 6.24, 7.629], [6.013, 7.752, 15.16], [0.181, 1.954, 5.407], [3.672, 9.9, 7.711], [9.688, 7.68, 9.845], [10.15, 7.222, 5.43], [3.197, 2.758, 8.82], [7.643, 7.976, 5.508], [10.216, 6.38, 8.963], [6.54, 6.491, 7.306], [8.519, 3.264, 5.139], [4.746, 10.267, 10.075], [3.009, 5.091, 11.346], [5.299, 6.483, 8.318], [2.772, 0.63, 7.109], [6.218, 3.485, 15.337], [8.497, 0.219, 10.997], [7.267, 3.893, 7.361], [9.726, 9.904, 8.58], [6.207, 0.489, 12.785], [4.418, 3.445, 7.81], [9.18, 8.419, 5.935], [9.658, 9.838, 5.259], [4.358, 3.107, 6.24], [4.987, 6.878, 5.228], [2.139, 1.494, 8.338], [1.656, 4.596, 10.532], [1.559, 10.446, 6.267], [5.408, 4.093, 12.003], [0.732, 6.16, 5.999], [6.57, 6.749, 5.718], [5.237, 8.026, 8.849], [3.713, 6.039, 5.89], [9.44, 8.628, 7.554], [3.912, 6.239, 7.494], [3.873, 2.23, 10.19], [4.134, 9.153, 9.077], [5.701, 9.022, 17.415], [8.556, 4.02, 8.316], [9.779, 0.637, 7.503], [6.903, 1.538, 13.814], [8.889, 9.354, 11.801], [2.232, 6.563, 5.498], [0.555, 3.612, 11.317], [5.236, 5.566, 9.692], [9.646, 1.352, 11.23], [8.684, 3.296, 9.766], [9.829, 8.054, 11.446], [7.074, 5.351, 5.068], [8.817, 5.601, 8.639], [2.422, 0.206, 11.219], [9.993, 3.36, 5.83], [0.7, 5.822, 10.145], [0.894, 8.516, 11.668], [3.708, 4.437, 5.542], [0.595, 9.887, 9.432], [3.584, 1.677, 6.151], [0.386, 0.7, 16.009], [7.146, 3.866, 5.736], [2.174, 3.942, 9.16], [2.808, 8.528, 9.805], [8.436, 10.257, 9.46], [4.702, 5.352, 11.248], [5.812, 2.971, 5.506], [2.575, 9.487, 18.749], [0.663, 6.673, 23.879], [7.667, 6.673, 23.872], [4.166, 0.054, 22.402], [5.916, 2.719, 23.502], [7.666, 0.056, 22.403], [5.916, 4.189, 22.109], [9.418, 6.718, 21.916], [9.415, 2.718, 23.509], [6.064, 6.482, 17.84], [4.303, 7.365, 17.328], [8.033, 2.759, 19.934], [5.953, 2.371, 19.829], [5.917, 6.717, 21.916], [9.417, 4.189, 22.118], [0.088, 2.55, 16.901], [8.878, 1.191, 17.557], [1.382, 6.096, 14.621], [9.206, 7.578, 19.819], [7.666, 5.304, 22.399], [7.662, 3.866, 23.929], [0.647, 5.095, 20.37], [0.666, 5.306, 22.405], [9.492, 9.849, 16.786], [6.038, 1.087, 18.325], [0.556, 8.643, 16.648], [6.748, 3.576, 13.379], [2.505, 7.664, 19.949], [6.273, 9.447, 13.109], [4.056, 5.697, 16.249], [2.413, 1.47, 21.92], [2.415, 9.442, 22.118], [9.229, 1.044, 19.622], [0.61, 7.994, 20.125], [3.346, 8.343, 15.855], [0.664, 0.056, 22.405], [5.918, 1.466, 21.919], [5.932, 6.164, 19.779], [2.412, 6.72, 21.921], [9.166, 3.444, 15.844], [4.166, 5.305, 22.4], [7.197, 8.012, 19.86], [4.168, 6.671, 23.875], [10.351, 2.766, 18.908], [9.415, 9.441, 22.113], [4.167, 3.864, 23.928], [4.052, 5.548, 20.296], [5.917, 9.438, 22.112], [5.954, 9.586, 19.375], [0.624, 0.47, 20.267], [7.808, 5.485, 20.353], [0.665, 1.424, 23.88], [1.238, 4.199, 16.952], [9.468, 4.366, 19.756], [2.416, 2.718, 23.505], [7.498, 0.173, 20.321], [7.664, 9.115, 23.93], [0.663, 9.116, 23.93], [9.441, 6.054, 18.473], [4.367, 0.016, 20.325], [2.562, 0.881, 19.666], [2.415, 7.968, 23.506], [4.166, 9.113, 23.929], [0.666, 3.866, 23.932], [9.193, 6.946, 12.406], [7.666, 1.423, 23.879], [9.262, 6.371, 15.655], [4.165, 1.422, 23.874], [2.416, 4.191, 22.116], [9.415, 1.469, 21.922], [5.916, 7.967, 23.502], [9.415, 7.967, 23.502], [8.637, 3.51, 12.407], [2.519, 6.661, 18.24], [3.861, 2.518, 19.799], [7.37, 5.396, 13.903], [3.221, 4.16, 18.35], [2.253, 10.078, 16.658], [2.209, 1.585, 17.827], [4.605, 7.922, 19.483], [7.361, 5.323, 16.362], [9.234, 9.383, 18.708], [5.831, 4.117, 18.898], [0.644, 6.42, 16.76], [5.292, 0.101, 15.495], [6.816, 1.555, 16.186], [4.694, 1.021, 12.4], [6.967, 7.452, 13.095], [3.476, 6.632, 14.272], [9.931, 5.163, 13.887], [5.055, 6.639, 12.182], [7.714, 9.756, 15.834]]}, "structure_after_r2SCAN": {"cell_angstrom": [10.5, 10.5, 29.0], "elements": "Si Si Si Si O Si O O O O O O O O Si O Si O O O O Si Si O Si O Si Si O Si O Si O O Si O O Si Si O Si O O O Si O Si O O O O O O O O Si O O O Si O O O O O O Si O O O Si O O O O Hf Hf Hf O O Hf O Hf O Hf O O Hf O O Hf Hf O O Hf Hf O O Hf Hf O O O O Hf O O Hf O Hf O O Hf O O O O O O O Hf O O O O Hf Hf O O O O O Hf Hf O O O O O O O O Hf Hf O O O O Pr Dy O O Pr O O Dy O Dy O Dy Pr Pr O O", "tags": "10110101010010101001100110010000001010010001110011011111001011010101111012222222211112211112212111111122111221212121221211121121221112221212222211111111111111111111", "positions_angstrom": [[5.95, 9.321, 15.586], [0.029, 0.477, 6.059], [3.905, 0.84, 10.994], [1.658, 9.427, 10.55], [0.359, 4.674, 5.42], [9.487, 2.956, 11.123], [9.82, 3.483, 7.442], [7.046, 0.826, 11.345], [0.684, 6.24, 7.629], [5.832, 7.79, 14.988], [0.181, 1.954, 5.407], [3.672, 9.9, 7.711], [9.692, 7.715, 9.809], [10.15, 7.222, 5.43], [3.18, 2.772, 8.809], [7.643, 7.976, 5.508], [10.208, 6.396, 8.957], [6.54, 6.491, 7.306], [8.519, 3.264, 5.139], [4.719, 10.284, 10.071], [2.968, 5.088, 11.307], [5.299, 6.483, 8.318], [2.772, 0.63, 7.109], [6.039, 3.517, 15.192], [8.472, 0.231, 10.97], [7.267, 3.893, 7.361], [9.726, 9.904, 8.58], [6.19, 0.516, 12.733], [4.418, 3.445, 7.81], [9.18, 8.419, 5.935], [9.658, 9.838, 5.259], [4.358, 3.107, 6.24], [4.987, 6.878, 5.228], [2.139, 1.494, 8.338], [1.624, 4.591, 10.495], [1.559, 10.446, 6.267], [5.352, 4.067, 11.905], [0.732, 6.16, 5.999], [6.57, 6.749, 5.718], [5.226, 8.03, 8.844], [3.713, 6.039, 5.89], [9.44, 8.628, 7.554], [3.912, 6.239, 7.494], [3.829, 2.251, 10.186], [4.122, 9.157, 9.083], [5.477, 9.152, 17.175], [8.556, 4.02, 8.316], [9.779, 0.637, 7.503], [6.944, 1.553, 13.732], [8.884, 9.378, 11.779], [2.232, 6.563, 5.498], [0.534, 3.598, 11.264], [5.231, 5.557, 9.668], [9.642, 1.344, 11.194], [8.664, 3.274, 9.741], [9.797, 8.065, 11.421], [7.074, 5.351, 5.068], [8.817, 5.601, 8.639], [2.412, 0.199, 11.234], [9.993, 3.36, 5.83], [0.679, 5.831, 10.135], [0.867, 8.52, 11.654], [3.708, 4.437, 5.542], [0.602, 9.903, 9.418], [3.584, 1.677, 6.151], [0.182, 0.813, 15.768], [7.146, 3.866, 5.736], [2.15, 3.959, 9.112], [2.796, 8.531, 9.81], [8.421, 10.248, 9.435], [4.652, 5.344, 11.208], [5.812, 2.971, 5.506], [2.35, 9.632, 18.478], [0.406, 6.826, 23.622], [7.409, 6.826, 23.614], [3.909, 0.207, 22.144], [5.658, 2.872, 23.244], [7.408, 0.209, 22.146], [5.658, 4.342, 21.852], [9.161, 6.871, 21.659], [9.158, 2.872, 23.251], [5.86, 6.63, 17.616], [4.094, 7.495, 17.094], [7.782, 2.882, 19.674], [5.695, 2.503, 19.586], [5.66, 6.87, 21.659], [9.159, 4.343, 21.86], [-0.087, 2.651, 16.697], [8.668, 1.294, 17.306], [1.188, 6.183, 14.448], [8.95, 7.677, 19.568], [7.409, 5.457, 22.141], [7.404, 4.02, 23.672], [0.384, 5.25, 20.11], [0.409, 5.459, 22.147], [9.313, 9.942, 16.555], [5.782, 1.206, 18.087], [0.39, 8.764, 16.414], [6.68, 3.572, 13.286], [2.26, 7.786, 19.693], [6.245, 9.46, 12.959], [3.883, 5.783, 16.049], [2.155, 1.623, 21.662], [2.157, 9.595, 21.86], [8.986, 1.161, 19.382], [0.364, 8.1, 19.828], [3.173, 8.459, 15.591], [0.406, 0.21, 22.147], [5.66, 1.62, 21.661], [5.692, 6.297, 19.539], [2.155, 6.874, 21.663], [8.977, 3.581, 15.64], [3.908, 5.458, 22.143], [6.958, 8.153, 19.628], [3.91, 6.824, 23.617], [10.117, 2.88, 18.681], [9.158, 9.594, 21.855], [3.909, 4.017, 23.67], [3.792, 5.687, 20.022], [5.659, 9.592, 21.855], [5.705, 9.716, 19.143], [0.38, 0.603, 20.01], [7.565, 5.626, 20.097], [0.408, 1.577, 23.622], [1.02, 4.323, 16.707], [9.218, 4.481, 19.509], [2.158, 2.871, 23.247], [7.245, 0.315, 20.067], [7.407, 9.268, 23.672], [0.405, 9.269, 23.673], [9.165, 6.146, 18.198], [4.118, 0.158, 20.07], [2.317, 1.028, 19.401], [2.157, 8.122, 23.248], [3.909, 9.266, 23.671], [0.409, 4.02, 23.674], [9.117, 6.932, 12.306], [7.409, 1.577, 23.621], [9.012, 6.555, 15.444], [3.908, 1.575, 23.616], [2.158, 4.344, 21.858], [9.158, 1.623, 21.665], [5.659, 8.12, 23.244], [9.157, 8.121, 23.245], [8.608, 3.516, 12.348], [2.299, 6.78, 17.984], [3.623, 2.65, 19.536], [7.245, 5.397, 13.765], [3.027, 4.321, 18.051], [2.047, 10.206, 16.387], [1.96, 1.735, 17.562], [4.364, 8.058, 19.229], [7.156, 5.403, 16.201], [8.995, 9.491, 18.465], [5.601, 4.245, 18.622], [0.41, 6.55, 16.554], [5.173, 0.175, 15.196], [6.661, 1.61, 16.05], [4.681, 1.078, 12.376], [6.907, 7.452, 13.027], [3.291, 6.726, 14.073], [9.756, 5.158, 13.821], [4.97, 6.639, 12.134], [7.546, 9.774, 15.63]]}, "notes_on_the_results": {"known_limit": "Where our DFT code holds a lanthanide's 4f shell in the core, it uses pslibrary's PAW files with an added f projector. That projector was set by agreement with VASP, so a repeat in VASP isn't wholly independent. "}, "run_times": ["melt and quench of 2 cells with the learned potential PET-MAD, 64 runs (164 atoms): 3,172 to 6,674 s each on 4 vCPUs (AMD EPYC, Intel Xeon).", "r²SCAN relaxation in our DFT code, 128 runs (164 atoms): 151 to 1,107 s each on 16 vCPUs (AMD EPYC, Intel Xeon).", "HSE06 single point in our DFT code, 4 runs (164 atoms): 592 to 872 s each on 16 vCPUs (AMD EPYC, Intel Xeon)."]}